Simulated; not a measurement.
{"formula": "NbCr2P", "space_group": "Cmcm", "property": "relaxed structure and formation energy", "method": {"name": "r²SCAN", "program": "dft", "known_error": "On magnetic metals in our tests, it missed measured formation enthalpies by 0.08 eV per atom and volumes by 2% on average. Its competing phases and elements may have used any of our builds. Put on one zero, their energies agreed within 0.13 meV per atom in nine of ten, but about one magnetic run in fifty ended in another state."}, "notes": ["A learned potential took the relaxation's first steps, and DFT finished it. No distortion of lower symmetry was looked for, except any that an order of spins or orbitals brings, so the crystal may be unstable against one.", "The hull is built from a list of measured and predicted phases of these elements, in the same method. Most of those were relaxed by a learned potential and then loosely by DFT, which in a few left the potential's cell as it was.", "In our tests the cohesive energies of 22 transition metals missed by 0.4 eV per atom on average, and a compound carries its elements' errors in proportion.", "The states at the Fermi level are averaged over about 0.1 eV.", "The formation energy is relative to bcc Nb, antiferromagnetic bcc Cr and black P (measured enthalpies usually start from red P or else from white P, which lies higher).", "Our list of phases has no other structure of this formula, so none was compared.", "r²SCAN puts the magnetic metals Cr, Fe and Co too low in energy beside many of their compounds, so one that has been made can seem unstable, most of all where that element is among its competing phases. In our tests, the formation energies of CoSb, Co₂P, Zr₂Co, HfCo₂, FeGe, FeSi and Cr₃Si lay about 0.1 to 0.2 eV per atom above measured ones, but those of Pt's alloys with Cr or Fe (CrPt₃, FePt, FePt₃ and Fe₃Pt) lay about as far below.", "r²SCAN can give a metal moments that are too large, or that the real one lacks, and can choose the wrong order."], "values": {"formation_energy_eV_per_atom": -0.41, "energy_above_hull_meV_per_atom": 162, "cohesive_energy_eV_per_atom": 4.61, "band_gap_eV": 0.0, "states_at_fermi_level_per_eV_per_atom": 0.55, "unenhanced_sommerfeld_coefficient_mJ_per_K2_per_mol_of_atoms": 1.29, "density_g_per_cm3": 6.82, "volume_Å3_per_atom": 13.86, "magnetic_order": "antiferromagnetic", "kind_of_order_is_decided_in_this_method": true, "net_moment_μB_per_formula_unit": 0.0, "dimensions_of_bonding": 3, "is_polar": false, "nearest_neighbours_Å": {"Cr–P": 2.38, "Nb–P": 2.59}, "neighbours": {"Nb": "3 P (2 at 2.59 and 1 at 2.61 Å), 10 Cr (4 at 2.84, 4 at 2.88 and 2 at 3.06 Å) and 4 Nb (2 at 3.53 and 2 at 3.63 Å)", "Cr": "3 P (2 at 2.38 and 1 at 2.41 Å), 4 Cr (1 at 2.66, 1 at 2.72 and 2 at 2.74 Å) and 5 Nb (2 at 2.84, 2 at 2.88 and 1 at 3.06 Å)", "P": "6 Cr (4 at 2.38 and 2 at 2.41 Å) and 3 Nb (2 at 2.59 and 1 at 2.61 Å)"}, "lowest_mixture_of_other_formulas": [{"formula": "NbCrP", "space_group": "Pnma", "share_of_atoms": 0.75, "formation_energy_eV_per_atom": -0.763, "structure_is_from": "the Materials Project"}, {"formula": "Cr", "share_of_atoms": 0.25}], "energy_above_that_mixture_meV_per_atom": 162}, "structure": {"cell": {"a": 3.525, "b": 9.002, "c": 6.99}, "sites": [["Nb", "4c", 0, 0.0539, 0.25], ["Cr", "8f", 0, 0.3585, 0.0557], ["P", "4c", 0, 0.7643, 0.25]], "relaxed_in": "r²SCAN", "before_relaxation": {"source": "a calculated one from the Alexandria database", "space_group": "Cmcm", "cell": {"a": 3.218, "b": 9.259, "c": 7.069}, "sites": [["Nb", "4c", 0, 0.0543, 0.25], ["Cr", "8f", 0, 0.3573, 0.0484], ["P", "4c", 0, 0.7714, 0.25]]}}, "notes_on_the_results": {"notes": ["Through its 3 P, Nb shares edges with 2 Cr, and corners with 6 Nb (Nb–P–Nb 86 to 137°) and 14 Cr. Through its 3 P, Cr shares edges with 1 Nb and 3 Cr, and corners with 7 Nb and 9 Cr (Cr–P–Cr 95 to 138°)."]}, "run_times": {"relaxation_and_ground_state": ["The learned potential PET-OMat, first guess at the structure, which DFT may not use (8 atoms): 14 s on 4 vCPUs (Intel Xeon).", "r²SCAN single point, 21 runs (8 atoms): from 7 s (80 k-points, spin-polarised) to 38 s (324 k-points, spin-polarised, light settings) on 4 vCPUs, summing to 6.2 min.", "r²SCAN single point, 20 runs (spin-polarised): from 9 s to 45 s (both of those: 8 atoms, 800 k-points) on 16 vCPUs, summing to 5.7 min.", "r²SCAN relaxation, 10 runs (spin-polarised): from 13 s (8 atoms, 384 k-points, 7 steps) to 86 s (16 atoms, 180 k-points, 8 steps) on 16 vCPUs (AMD EPYC), summing to 4.8 min.", "r²SCAN single point (8 atoms, 288 k-points, spin-polarised, light settings): 30 s on 4 vCPUs (AMD EPYC).", "r²SCAN single point with band energies (8 atoms, 800 k-points, bands at 315 k-points, spin-polarised): 35 s on 16 vCPUs (AMD EPYC).", "Together these used 3.4 vCPU-hours."]}}